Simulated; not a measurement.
{"material": "amorphous Si₈₇Mg₁₃ oxynitride with 80% N", "family": "silicate glasses and oxynitrides", "design": {"base": "Si", "second": "Mg", "second_percent": 13, "third": null, "third_percent": 0, "fourth": null, "fourth_percent": 0, "nitrogen": 80}, "nominal_atomic_percent": {"Mg": 5.57, "N": 45.75, "O": 11.44, "Si": 37.25}, "method": "The learned potential PET-MAD-S 1.6 cooled 6 melts of about 100 atoms (starting temperature 3800 to 4300 K) at 83 to 95 K/ps, with its pressure corrected to DFT's, to 45% of their starting temperature, and then to 300 K in a few ps. r²SCAN+rVV10 then relaxed each glass's atoms and volume at 0 K. Springs kept the hot anions from pairing. So fast a quench leaves more disorder than a real glass has, and the composition may really crystallise or unmix. VASP then calculated the cells in r²SCAN+rVV10 at one k-point, without spin. A cell counts as relaxed if no force is over 0.15 eV/Å. A learned potential proposes how the ions follow a strain or a field, and directions in which it slides are pinned. That can leave one cell's modulus a fifth too high. The moduli are Voigt's averages, an upper bound. Neighbours are counted within 1.32 times the cation's usual distance to its three nearest anions, and their means are over the cations. The mean bond length averages each kind of bond's median. The formation energy is from the elements' crystals and molecules, whose runs had their own cutoff and k-meshes, with no correction. The electrons' responses are plain r²SCAN's. The spectrum is of independent electrons on a finer mesh, with the empty bands raised by HSE06's shift. Tauc's line is fitted where α is 30,000 to 200,000 per cm, and no gap is given where it ends well below the cells' lowest transitions. The index is at 633 nm, from ε∞ in a finite field, with that spectrum's dispersion.", "check_against_measurements": {"summary": "Against measurements on dense films and bulk glasses of oxides and oxynitrides, this method's mean error, and its root-mean-square error in a change, were: density 1% low and 5% (45 cases); Young's modulus 18% low and 21% (29 cases); index 1% high and 3% (34 cases); dielectric constant κ 3% low and 37% (76 cases); Tauc gap 13% low and 23% (31 cases, and 1 with no value). Over amorphous materials of all sorts, they were 1% high and 2% for 50 bond lengths, and 1% high and 13% for 53 coordination numbers. No formation energy or thermal conductivity was compared.", "properties": {"density": {"bar": "met", "least_change_taken_as_resolved": "12%"}, "Young's modulus": {"bar": "missed, with an error in a change of 21% (23% among films), against a bar of 11% and 64% for predicting no change", "least_change_taken_as_resolved": "26%"}, "refractive index": {"bar": "missed, with an error in a change of 4.1% among films, against a bar of 3.5% and 19% for predicting no change", "least_change_taken_as_resolved": "7%"}, "dielectric constant κ": {"bar": "missed, with an error in a change of 37% (45% among films), against a bar of 15% and 90% for predicting no change", "least_change_taken_as_resolved": "45%"}, "Tauc gap": {"bar": "missed, with an error in a change of 23%, against a bar of 9% and 39% for predicting no change", "least_change_taken_as_resolved": "26%"}, "mean bond length": {"bar": "missed, with an error in a change of 2.7% among films, against a bar of 2% and 22% for predicting no change", "least_change_taken_as_resolved": "4%"}, "mean coordination number": {"bar": "missed, with an error in a change of 13% (15% among films), against a bar of 10% and 69% for predicting no change", "least_change_taken_as_resolved": "17%"}}}, "density_g_per_cm3": {"mean": 2.918, "standard_error": 0.045, "cells": 6}, "youngs_modulus_gpa": {"mean": 209.875, "standard_error": 9.016, "cells": 6}, "refractive_index": {"mean": 1.918, "standard_error": 0.011, "cells": 4}, "static_dielectric_constant": {"mean": 8.057, "standard_error": 0.224, "cells": 4}, "tauc_gap_ev": {"mean": 4.868, "standard_error": 0.165, "cells": 4}, "mean_coordination": {"mean": 4.105, "standard_error": 0.021, "cells": 6}, "mean_bond_length_angstrom": {"mean": 1.792, "standard_error": 0.003, "cells": 6}, "formation_energy_ev_per_atom": {"mean": -1.424, "standard_error": 0.015, "cells": 6}, "reuss_lower_bound_on_youngs_modulus_gpa": 203.703, "neighbours": {"Mg": {"N": {"number": 3.788, "median_distance_angstrom": 2.18}, "O": {"number": 0.939, "median_distance_angstrom": 2.19}}, "N": {"Mg": {"number": 0.453, "median_distance_angstrom": 2.18}, "Si": {"number": 2.779, "median_distance_angstrom": 1.738}}, "O": {"Mg": {"number": 0.449, "median_distance_angstrom": 2.19}, "Si": {"number": 1.971, "median_distance_angstrom": 1.646}}, "Si": {"N": {"number": 3.409, "median_distance_angstrom": 1.738}, "O": {"number": 0.604, "median_distance_angstrom": 1.646}}}, "spectrum": {"note": "Near and below the gap it includes the defect states that so fast a quench leaves.", "photon_energy_ev": [3.9, 4.4, 4.9, 5.4, 5.9, 6.4, 6.9, 7.4, 7.9], "epsilon_2": [0.001, 0.01, 0.055, 0.179, 0.45, 0.896, 1.38, 1.972, 2.483]}, "notes_on_the_results": {"remarks": ["HSE06's highest filled and lowest empty levels at Γ, which may be a defect's, lie 3.65, 4.46, 4.66, 4.77 eV apart in the cells. It puts the six levels on each side of the gap 0.92 eV further apart, on average, than r²SCAN does.", "Tauc's line is fitted to the cells' mean r²SCAN spectrum of independent electrons, raised by that much, where α is 30,000 to 200,000 cm⁻¹. α first reaches 10,000 cm⁻¹ at 5.10 eV and 100,000 cm⁻¹ at 6.20 eV.", "The cells' own indices are 1.891, 1.917, 1.944, 1.920, and those cells' mean density is 2.890 g/cm³."]}, "run_times": ["melt and quench on the learned potential PET-MAD-S 1.6 (with VASP's single points, to correct its pressure), 6 runs (100 to 101 atoms): 4,822 to 6,748 s each on 4 vCPUs (AMD EPYC).", "r²SCAN+rVV10 relaxation in VASP, 6 runs (100 to 101 atoms): 188 to 698 s each on 16 vCPUs (AMD EPYC, Intel Xeon).", "r²SCAN response to a field in VASP, 4 runs (100 to 101 atoms): 455 to 772 s each on 16 vCPUs (AMD EPYC, Intel Xeon).", "r²SCAN+rVV10 force constants in VASP, 4 runs (100 to 101 atoms): 372 to 515 s each on 16 vCPUs (AMD EPYC).", "r²SCAN+rVV10 elastic constants in VASP, 6 runs (100 to 101 atoms): 431 to 988 s each on 16 vCPUs (AMD EPYC, Intel Xeon).", "HSE06 levels in VASP, 4 runs (100 to 101 atoms): 69 to 110 s each on 16 vCPUs (AMD EPYC, Intel Xeon).", "r²SCAN optical spectrum in VASP, 4 runs (100 to 101 atoms): 325 to 506 s each on 16 vCPUs (AMD EPYC)."]}